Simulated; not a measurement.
{"formula": "Sr6Ca2Mn5Fe3O24", "space_group": "P2", "property": "orbital make-up of the electronic states", "method": {"name": "r²SCAN+U (U = 1.7 eV on Mn and 2.5 eV on Fe), with Löwdin's projections of the states", "program": "our DFT code", "known_error": "In our tests on eleven compounds of Cr to Ni, VASP's U, which acts on other orbitals than our DFT code's, gave the d states 1 to 9 points more of the valence edge, in one made the lowest empty state another band's, and moved the d states' centre up by up to 0.4 eV and the anion's p down by up to 0.6 in the five where those were compared, while another choice of orbitals often changes a share by 10 to 60% of itself."}, "notes": ["Our DFT code projects the states on free atoms' orbitals, made orthogonal by Löwdin's method, and our own script averages over energy, so counts and shares are approximate.", "A shell's centre is the mean energy of the middle 80% of its filled states, over all its element's atoms, and its marks are the means around their 10% and 90% points. Its count includes its share of the bonds, so a formally empty shell has one too.", "What a shell has below the lowest energy that is counted, as in the 2s bands of N, O and F, is left out, so its count can be short.", "Energies are from the Fermi level, and states are counted down to −12 eV. A shell may have gaps between its marks, so its centre is a mean and needn't be a level. Weight in a distant band can pull a mark far out, and the centre too.", "The U lowers the filled states of the shell that it acts on and raises the empty ones, so these figures depend on its size.", "Densities of states are of both spins, and are converged to about 5%, except beside narrow peaks and in dips. Those at the Fermi level are averaged over about 0.1 eV, so beside a steep edge they take in its tail.", "The rest of the states lies in shells that aren't named, such as most elements' outer s, or in no orbital, as between the atoms. Most metals' empty p shells aren't projected on, so their neighbours' counts and shares take in part of that weight.", "The empty d shells of Sr and Ca are projected on for the shares, and not for the counts.", "The d shells of Sr and Ca are wide enough to take in part of the neighbours' states, so their weight at the Fermi level can be too high.", "The remaining notes are on the crystal's structure and ground state.", "r²SCAN+U can choose the wrong magnetic order, or give one to a crystal that really has none."], "caution": "The crystal's structure or ground state is in some doubt; see the notes after the results.", "values": {"filled_shells": {"Mn 3d": {"electrons_per_atom": 4.8, "centre_eV": -4.25, "lower_mark_eV": -5.6, "upper_mark_eV": -1.2}, "Fe 3d": {"electrons_per_atom": 5.6, "centre_eV": -5.89, "lower_mark_eV": -7.2, "upper_mark_eV": -2.1}, "O 2p": {"electrons_per_atom": 5.1, "centre_eV": -2.54, "lower_mark_eV": -5.4, "upper_mark_eV": -0.7}}, "states_at_the_fermi_level_per_eV_per_atom": 0.08, "mean_states_per_eV_per_atom_in_ranges_from_the_fermi_level": {"−1.5 to 0 eV": 0.84, "−0.3 to 0 eV": 0.21, "0 to 0.3 eV": 0.074, "0 to 1.5 eV": 0.078}, "shares_at_the_fermi_level_percent": {"O 2p": 77, "Fe 3d": 13, "Mn 3d": 6, "Sr 4d": 1, "the rest": 4}, "states_at_the_fermi_level_per_eV_per_atom_of_its_element": {"Sr 4d": 0.003, "Ca 3d": 0.003, "Mn 3d": 0.036, "Fe 3d": 0.14, "O 2p": 0.1}}, "structure": {"cell": {"a": 7.581, "b": 7.643, "c": 7.603, "beta": 90}, "sites": [["Sr", "2e", 0.2493, 0, 0.7505], ["Sr", "2e", 0.2493, 0.5008, 0.2492], ["Sr", "2e", 0.2488, 0.5008, 0.7507], ["Ca", "2e", 0.2475, 0.9998, 0.2478], ["Mn", "1a", 0, 0.2487, 0], ["Mn", "1a", 0, 0.7523, 0], ["Mn", "1b", 0, 0.752, 0.5], ["Mn", "1c", 0.5, 0.2486, 0], ["Mn", "1c", 0.5, 0.7523, 0], ["Fe", "1b", 0, 0.2486, 0.5], ["Fe", "1d", 0.5, 0.2484, 0.5], ["Fe", "1d", 0.5, 0.7522, 0.5], ["O", "1a", 0, 0.0001, 0], ["O", "1a", 0, 0.5009, 0], ["O", "1b", 0, 0.502, 0.5], ["O", "1b", 0, 0.9988, 0.5], ["O", "1c", 0.5, 0.0009, 0], ["O", "1c", 0.5, 0.5005, 0], ["O", "1d", 0.5, 0.0005, 0.5], ["O", "1d", 0.5, 0.5005, 0.5], ["O", "2e", -0.0213, 0.2499, 0.2478], ["O", "2e", 0.0274, 0.7575, 0.249], ["O", "2e", 0.2492, 0.7503, 0.5231], ["O", "2e", 0.2505, 0.2436, 0.0275], ["O", "2e", 0.2497, 0.7509, -0.0234], ["O", "2e", 0.2519, 0.2435, 0.4741], ["O", "2e", 0.5245, 0.2506, 0.2475], ["O", "2e", 0.4725, 0.7583, 0.2484]], "relaxed_in": "r²SCAN+U (U = 1.7 eV on Mn and 2.5 eV on Fe)", "starting_structure": "a calculated one from the Materials Project"}, "ground_state": {"method": "r²SCAN+U", "program": "our DFT code", "energy_above_hull_meV_per_atom": 38, "magnetic_order": "ferrimagnetic", "kind_of_order_is_decided_in_this_method": false}, "notes_on_the_results": {"notes": ["Within 1.5 eV of the Fermi level the density of states, per eV and atom and averaged over about 0.1 eV, is highest (1.31) at −1.25 eV. It stays above half of that from −2.28 to −0.48 eV, which reaches beyond those 1.5 eV. Within 1.5 eV of the Fermi level it is lowest (0.037) at +0.75 eV.", "The remaining notes are on the crystal's structure and ground state.", "The magnetic order is undecided, since the lowest states are too close to rank with confidence.", "The electrons with a U may settle in several states, and this is the lowest that a search found in this cell.", "The crystal comes out as a metal with its U, which suits insulators: a U favours moments, and an order of charges or orbitals that would open a gap can be missed."]}, "run_times": {"this_property": ["Our DFT code, r²SCAN+U single point with density of states, 2 runs (40 atoms, 5×5×5 k-mesh, 9×9×9 k-mesh for the density of states, spin-polarised): 25 to 27 min each on 16 vCPUs (Intel Xeon).", "Of these, the runs added for the analysis of the shells (methods run: r²SCAN+U) used 6.7 vCPU-hours.", "Of these, the runs added for the analysis of the Fermi level (methods run: r²SCAN+U) used 7.3 vCPU-hours.", "A calculation may also rest on runs that weren't added for it."]}}